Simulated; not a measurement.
{"formula": "RbH", "space_group": "Fm-3m", "property": "a structure, formation energy and energy above competing phases from up to four learned potentials", "method": {"name": "a look by learned potentials, starting from the crystal as relaxed in r²SCAN+rVV10", "program": "UPET 0.3.1; MACE 0.3.16; ASE 3.30", "run_in": "the learned potential PET-MAD", "as_run": ["Learned potentials relaxed the crystal again, with its symmetry kept, so the structure and all values here come from their relaxations and not from DFT's. They give no moments and no gap. This is PET-MAD's structure."], "in_general": "Up to four learned potentials, and not DFT, relax the crystal, its elements and its likeliest competing phases: PET-MAD 1.6 and PET-OMATPES, which learned r²SCAN, and PET-OMat and MACE-MPA-0, which learned PBE. The first that suits it gives the values. None has dispersion or tells magnetic orders apart. For nine in ten dense, nonmagnetic crystals, volume was within 1% of r²SCAN's, and energy above competing phases within 25 meV per atom. ASE relaxes each structure, and our own scripts compare their energies. A gas is taken as a solid, with a fixed correction to r²SCAN's gas in the potentials that learned that functional."}, "notes": ["potential | learned from | space group | volume (Å³ per atom) | formation energy (eV per atom) | height above the lowest mixture (meV per atom) | height above the formula's lowest other listed structure (meV per atom)", "Fixed settings of the potentials' relaxations of a crystal and its competing phases, unless a run says otherwise: BFGS moves the atoms and the cell together, in steps of up to 0.15 Å, until the forces are under 0.003 eV/Å or ten energies in a row lie within 0.04 meV per atom. It stops after 300 steps, or fewer in a cell of over 20 atoms, and has then settled only if its energy moved by under 2 meV per atom in the last fifth of those steps."], "structure": {"cell": {"a": 5.948}, "sites": [["Rb", "4a", 0, 0, 0], ["H", "4b", 0.5, 0.5, 0.5]], "relaxed_in": "r²SCAN+rVV10", "starting_structure": "a measured one, of the deuterated compound, from the Crystallography Open Database"}, "values": {"volume_in_a_learned_potential_at_its_own_relaxed_structure_in_Å³_per_atom": 26.69, "formation_energy_in_a_learned_potential_at_its_own_relaxed_structures_in_eV_per_atom": -0.265, "energy_above_competing_phases_in_a_learned_potential_at_its_own_relaxed_structures_in_meV_per_atom": -87}, "notes_on_the_results": {"notes": ["Learned potentials relaxed the crystal again, with its symmetry kept, so the structure and all values here come from their relaxations and not from DFT's. They give no moments and no gap. This is PET-MAD's structure.", "Relaxed RbH: space group Fm-3m, 2 atoms in the primitive cell, 26.69 Å³ per atom, 2.69 g/cm³", "{\"group\": \"Fm-3m\", \"cell\": {\"a\": 5.977}, \"sites\": [[\"Rb\", \"4a\", 0, 0, 0], [\"H\", \"4b\", 0.5, 0.5, 0.5]]}", "Neighbours: Rb has 6 H at 2.99 Å [RbH₆ octahedron]. H has 6 Rb at 2.99 Å.", "PET-MAD | r²SCAN | Fm-3m | 26.69 | −0.265 | −87 | −35", "PET-OMATPES | r²SCAN | Fm-3m | 27.02 | −0.316 | −79 | −39", "PET-OMat | PBE | Fm-3m | 27.69 | −0.158 | −72 | −68", "MACE-MPA-0 | PBE | Fm-3m | 26.85 | −0.151 | −58 | −78", "Each potential's energies are on its own scale. It relaxed the elements too, and the listed phases that were likeliest to compete: 3 compounds of other formulas and one other structure of this formula. In PET-MAD the energy above these competing phases is −87 meV per atom, which is the height above the mixture.", "In PET-MAD, PET-OMATPES and MACE-MPA-0, the lowest mixture is 92% Rb₆H₅ (from Alexandria, space group C2/m) and 8% elemental H (based on a solid in space group Cmce), by atoms. In PET-OMat, it is 88% Rb₄H₃ (from Alexandria, space group R-3m) and 12% elemental H (based on a solid in space group Cmce), by atoms. In each potential, the formula's lowest other listed structure is RbH (structure by analogy, space group Pm-3m).", "Relaxing the crystal took 2 steps in PET-MAD, 2 steps in PET-OMATPES (from PET-MAD's result), 3 steps in PET-OMat and 2 steps in MACE-MPA-0."]}, "run_times": {"this_calculation": ["The learned potentials MACE-MPA-0, PET-MAD, PET-OMat and PET-OMATPES, relaxation in each, 9 runs: from 15 s (2 atoms) to 36 s (11 atoms) on 4 vCPUs (AMD EPYC), summing to 3.9 min."]}}